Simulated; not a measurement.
{"formula": "ScHfAg", "space_group": "C2/m", "property": "relaxed structure and formation energy", "method": {"name": "r²SCAN", "program": "dft", "known_error": "On alloys and other crystals with few anions or none in our tests, it missed measured formation enthalpies by 0.05 eV per atom and volumes by 1.5% on average. Its competing phases and elements may have used any of our builds. Put on one zero, their energies agreed within 0.13 meV per atom in nine of ten, but about one magnetic run in fifty ended in another state."}, "notes": ["A learned potential took the relaxation's first steps, and DFT finished it. No distortion of lower symmetry was looked for, except any that an order of spins or orbitals brings, so the crystal may be unstable against one.", "The values with spin–orbit coupling rest on a further run, with no atom moved. All the others leave it out.", "The hull is built from a list of measured and predicted phases of these elements, in the same method. Most of those were relaxed by a learned potential and then loosely by DFT, which in a few left the potential's cell as it was.", "In our tests the cohesive energies of 22 transition metals missed by 0.4 eV per atom on average, and a compound carries its elements' errors in proportion.", "The states at the Fermi level are averaged over about 0.1 eV.", "The formation energy is relative to hcp Sc (ferromagnetic in r²SCAN, unlike the real metal; the moments lower that metal by about 40 meV per Sc atom), hcp Hf and fcc Ag.", "Our list of phases has no other structure of this formula, so none was compared."], "values": {"formation_energy_eV_per_atom": -0.103, "energy_above_hull_meV_per_atom": 74, "cohesive_energy_eV_per_atom": 4.52, "band_gap_eV": 0.0, "states_at_fermi_level_per_eV_per_atom": 0.72, "unenhanced_sommerfeld_coefficient_mJ_per_K2_per_mol_of_atoms": 1.69, "density_g_per_cm3": 8.82, "volume_Å3_per_atom": 20.79, "magnetic_order": "none", "formation_energy_with_spin_orbit_eV_per_atom": -0.104, "band_gap_with_spin_orbit_eV": 0.0, "states_at_fermi_level_with_spin_orbit_per_eV_per_atom": 0.73, "dimensions_of_bonding": 3, "is_polar": false, "nearest_neighbours_Å": {"Hf–Hf": 2.88, "Sc–Ag": 2.92}, "neighbours": {"Sc": "5 Ag (2 at 2.92, 1 at 2.95 and 2 at 3.01 Å), 5 Hf (2 at 3.14, 1 at 3.21 and 2 at 3.32 Å) and 3 Sc (2 at 3.18 and 1 at 3.63 Å)", "Hf": "5 Hf (1 at 2.88, 2 at 3.01 and 2 at 3.18 Å), 2 Ag at 3.10 Å and 5 Sc (2 at 3.14, 1 at 3.21 and 2 at 3.32 Å) [cuboctahedron]", "Ag": "5 Sc (2 at 2.92, 1 at 2.95 and 2 at 3.01 Å), 5 Ag (2 at 2.95, 2 at 3.18 and 1 at 3.44 Å) and 2 Hf at 3.10 Å [cuboctahedron]"}, "lowest_mixture_of_other_formulas": [{"formula": "ScAg", "space_group": "Pm-3m", "share_of_atoms": 0.667, "formation_energy_eV_per_atom": -0.266, "structure_is_from": "the Materials Project"}, {"formula": "Hf", "share_of_atoms": 0.333}], "energy_above_that_mixture_meV_per_atom": 74}, "structure": {"cell": {"a": 10.159, "b": 3.183, "c": 8.451, "beta": 114.08}, "sites": [["Sc", "4i", 0.0022, 0, 0.2158], ["Hf", "4i", 0.3451, 0, 0.4371], ["Ag", "4i", 0.3145, 0, 0.9025]], "relaxed_in": "r²SCAN", "before_relaxation": {"source": "a calculated one from the Alexandria database", "space_group": "C2/m", "cell": {"a": 10.214, "b": 3.197, "c": 8.49, "beta": 114.25}, "sites": [["Sc", "4i", 0.001, 0, 0.2187], ["Hf", "4i", 0.3449, 0, 0.4377], ["Ag", "4i", 0.3164, 0, 0.9017]]}}, "notes_on_the_results": {"notes": ["No lower state came from starting with parallel or opposed spins."]}, "run_times": {"relaxation_and_ground_state": ["The learned potential PET-MAD, first guess at the structure, which DFT may not use (6 atoms): 10 s on 4 vCPUs (AMD EPYC).", "r²SCAN single point, 8 runs (6 atoms): from 13 s (80 k-points, spin-polarised) to 48 s (735 k-points) on 4 vCPUs (Intel Xeon), summing to 3.5 min.", "r²SCAN single point, 4 runs (12 atoms, 144 k-points, spin-polarised, light settings): 11 to 30 s each on 16 vCPUs, summing to 67 s.", "r²SCAN relaxation (6 atoms, 288 k-points, 6 steps): 10 s on 16 vCPUs (Intel Xeon).", "r²SCAN single point with band energies (6 atoms, 384 k-points, bands at 552 k-points): 9 s on 16 vCPUs (AMD EPYC).", "r²SCAN single point with density of states (6 atoms, 180 k-points, 1,440-point k-mesh for the density of states): 10 s on 16 vCPUs (Intel Xeon).", "r²SCAN+SOC single point with density of states (6 atoms, 180 k-points, 1,440-point k-mesh for the density of states): 22 s on 16 vCPUs (AMD EPYC).", "Together these used 46 vCPU-minutes."]}}